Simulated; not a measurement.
{"material": "amorphous SiO₂/largely crystalline HfO₂ with an oxide layer of 50% Al and 50% Hg", "family": "dipole layers between amorphous silica and largely crystalline hafnia", "design": {"dopant": "Hg", "codopant": "Al", "share": 50}, "added_cations_1e14_per_cm2": {"Al": 3.63, "Hg": 3.63}, "method": "Learned potentials made this structure. NEP89 quenched the two films, and PET-MAD relaxed them, and then, with every mass set to 25 u, melted the middle of the stack at 5000 K, held it at 3200 K for 4.5 ps, cooled it to 1400 K in 9 ps and then to 100 K, and relaxed it. r²SCAN at 500 eV (PAW, Γ point, dipole correction) then relaxed it for up to 12 steps, towards 0.12 eV/Å. Atoms tagged 0 stayed where the potentials put them, and those tagged 2 moved as one body. The undoped stacks' and crystalline oxides' values were calculated beforehand in the DFT code, with the same PAW files. A threshold shift is the vacuum step of a blank, which is the same stack with a layer of HfO₂, less this stack's.", "check_against_measurements": "This method missed its check: for six elements, differences between mean shifts were 0.32 V off, where 0.25 was allowed and predicting no change gives 0.44. That supports a large change's direction, and not its size. The other quantities are unchecked. Measured with Al alone, in other stacks: +40 mV for each 10¹⁴/cm² (Suarez-Segovia et al., IEEE Electron Device Letters), and +0.12 V for 0.56 nm of its oxide (Zheng et al., IEEE Transactions on Electron Devices, 2022). No measured shift was compared for Hg.", "limits": "There is no silicon channel, gate metal or fixed charge, and the layer was put at the interface by hand. The potentials have no explicit long-range electrostatics. PET-MAD's energies favour large dipoles more than r²SCAN's do, so it probably exaggerates differences between layers. The slab's free faces can set its gap. The melt's height is fixed by an assumed volume for each oxide, which the added thickness mostly repeats.", "note": "This is one small glass. Its step scatters from glass to glass by 0.6 to 1.2 V, depending on the layer, so only the mean of many is a prediction. A state's shares are as the DFT code divides it among the atoms, and another division would give other shares.", "zero_of_the_shifts": "The blank only adds HfO₂ to HfO₂, which should shift nothing, yet its vacuum step lies 0.26 ± 0.05 V from that of the stack with no layer, for an unknown cause. So the zero of these shifts is unsure by about that much, and those from the blank were mostly more negative than the measured ones.", "threshold_shift_of_all_cells_V": {"mean": -0.323, "standard_error": 0.075, "cells": 103, "mean_from_the_stack_with_no_layer": -0.052}, "r2SCAN": {"vacuum_step_hafnia_less_silica_eV": -1.061, "slab_gap_eV": 0.958, "highest_filled_state_shares": {"Si": 0.0, "O": 0.95, "Hf": 0.05, "Hg": 0.0, "Al": 0.0}, "lowest_empty_state_shares": {"Si": 0.01, "O": 0.48, "Hf": 0.02, "Hg": 0.48, "Al": 0.01}, "threshold_shift_V": -0.099, "largest_force_left_eV_per_angstrom": 1.052, "dopants": {"Al": {"effective_coordination_number": 4.34, "oxygen_bond_angstrom": 1.811, "share_of_its_oxygens_on_Si": 0.24, "share_of_its_oxygens_on_Hf": 0.76}, "Hg": {"effective_coordination_number": 2.44, "oxygen_bond_angstrom": 2.09, "share_of_its_oxygens_on_Si": 0.33, "share_of_its_oxygens_on_Hf": 0.67}}, "Si_O_Si_bridges": 42, "oxygens_on_one_Si": 12, "O_O_bonds": 0}, "structure_from_the_learned_potentials": {"cell_angstrom": [10.5, 10.5, 29.0], "elements": "Si Si O O Si O Si O Si Si O O O O O O Si O O Si O O Si O O O O O Si O O O O Si O O Si Si O O Si O Si Si O O Si Si O O O O O O Si O O O O O O O Si O O Si O Si Si O O Si O O O O O O Hf O Hf O O O Hf O O O O O O O Hf O O Hf O O O Hf O Hf Hf Hf Hf O Hf O Hf Hf O Hf O O O O O Hf O O Hf Hf O O Hf Hf O O O O O O O O O Hf Hf O O O Hf O Hf Hf O Hg O O O Hg O Hg Al Al Al O O O O O Al Hg", "tags": "010100001110000111011110010011111110011000011100010101100011100111101110222111122111211111221222111121221221211221212112212121111211122211211112111111111111111111", "positions_angstrom": [[4.026, 0.804, 6.124], [8.81, 4.508, 10.145], [7.85, 9.579, 5.278], [8.15, 5.966, 9.943], [6.425, 9.243, 6.035], [7.815, 1.216, 8.491], [9.622, 6.257, 5.953], [5.628, 2.714, 8.771], [5.032, 7.91, 10.751], [2.831, 2.424, 10.727], [2.273, 5.338, 11.656], [0.784, 2.546, 5.433], [5.471, 4.987, 5.484], [0.204, 5.222, 5.252], [9.85, 6.064, 7.571], [6.254, 7.608, 9.733], [7.072, 2.346, 9.338], [1.872, 9.709, 9.252], [6.724, 6.075, 7.545], [6.727, 6.194, 9.168], [10.359, 4.549, 9.755], [3.503, 3.771, 10.115], [1.836, 2.026, 13.589], [9.876, 7.841, 5.606], [8.093, 5.905, 5.443], [4.701, 9.48, 10.48], [2.8, 4.302, 5.372], [1.184, 4.244, 7.445], [8.361, 3.646, 17.753], [9.176, 1.199, 11.498], [1.642, 6.192, 9.075], [2.034, 1.834, 9.436], [8.73, 3.874, 11.637], [4.699, 4.005, 9.066], [5.704, 5.074, 9.716], [3.598, 0.368, 7.657], [8.024, 10.09, 8.401], [2.34, 6.484, 10.522], [5.288, 7.654, 12.321], [4.524, 2.376, 5.968], [1.084, 0.961, 5.736], [5.212, 10.276, 5.651], [9.383, 9.387, 5.847], [8.986, 10.09, 11.34], [0.69, 2.929, 14.329], [4.113, 1.495, 11.048], [1.238, 4.073, 5.833], [2.177, 0.593, 8.446], [4.113, 4.438, 7.625], [4.756, 10.293, 13.0], [6.049, 7.687, 5.637], [3.837, 6.962, 10.185], [2.629, 0.649, 5.255], [8.197, 9.669, 9.961], [8.159, 2.355, 11.975], [6.734, 9.429, 7.637], [9.28, 9.691, 7.453], [1.032, 0.646, 7.324], [8.064, 3.588, 9.065], [1.812, 2.442, 11.983], [1.565, 7.755, 11.135], [10.432, 10.447, 5.154], [4.257, 4.004, 6.067], [7.874, 2.28, 13.513], [6.912, 2.131, 10.939], [1.485, 9.314, 10.774], [10.48, 9.622, 11.121], [0.467, 5.274, 8.465], [4.075, 10.482, 11.595], [9.452, 9.466, 18.428], [2.493, 10.102, 11.737], [6.55, 6.152, 5.95], [5.512, 10.026, 23.034], [7.977, 8.607, 21.691], [2.962, 10.149, 23.147], [8.382, 7.397, 15.552], [1.408, 4.788, 16.865], [0.286, 1.45, 21.182], [0.421, 3.143, 16.299], [10.485, 10.177, 23.19], [9.813, 1.603, 22.837], [1.58, 7.539, 16.454], [0.233, 8.429, 21.184], [8.674, 3.256, 16.136], [9.58, 4.94, 22.704], [9.802, 6.995, 17.579], [8.227, 0.528, 15.695], [6.976, 6.854, 19.531], [7.068, 9.059, 17.272], [0.299, 5.004, 21.008], [3.073, 6.807, 23.075], [8.001, 4.755, 21.52], [1.741, 1.235, 18.412], [0.577, 3.266, 22.984], [8.446, 6.632, 23.165], [6.733, 10.211, 21.464], [10.371, 1.582, 17.526], [6.944, 0.104, 19.512], [7.736, 2.317, 18.442], [3.545, 6.664, 16.477], [5.541, 1.55, 21.228], [5.457, 5.361, 18.812], [4.216, 8.489, 22.585], [1.906, 3.262, 21.458], [8.336, 9.237, 14.68], [2.729, 8.516, 21.171], [1.618, 10.212, 21.541], [7.41, 4.929, 17.857], [4.268, 1.303, 22.838], [0.697, 8.554, 18.309], [3.962, 0.086, 15.586], [9.638, 8.282, 22.742], [0.386, 6.692, 23.046], [5.371, 5.323, 20.968], [2.807, 5.054, 21.23], [4.183, 8.636, 17.137], [5.794, 1.993, 23.846], [5.524, 1.608, 18.982], [10.41, 8.813, 14.998], [8.664, 3.212, 23.546], [6.942, 6.581, 21.647], [1.066, 5.007, 18.77], [8.052, 1.122, 22.116], [9.844, 4.094, 18.222], [4.336, 5.19, 22.739], [4.133, 2.023, 15.768], [5.13, 3.459, 18.563], [1.453, 10.06, 19.533], [1.392, 6.924, 19.379], [3.493, 3.267, 22.908], [6.226, 9.052, 14.848], [2.289, 2.262, 16.684], [3.82, 5.181, 15.254], [5.565, 7.019, 23.021], [2.746, 1.398, 21.316], [1.7, 6.716, 21.477], [8.184, 0.303, 17.833], [5.37, 8.629, 20.919], [6.025, 4.545, 23.526], [1.77, 3.188, 19.37], [2.061, 9.482, 15.269], [3.738, 0.93, 18.71], [7.663, 7.156, 17.583], [6.854, 3.06, 22.606], [10.301, 5.713, 14.744], [5.692, 5.097, 14.412], [5.921, 0.771, 17.164], [1.566, 0.499, 14.074], [3.559, 5.848, 18.343], [8.206, 5.339, 14.108], [8.365, 9.464, 12.704], [1.126, 5.498, 13.246], [4.925, 8.703, 13.689], [7.572, 2.158, 15.191], [10.3, 7.17, 15.816], [5.716, 6.535, 17.069], [3.513, 8.116, 14.646], [3.325, 2.47, 14.062], [5.953, 2.739, 15.411], [1.584, 10.019, 17.11], [5.458, 9.703, 16.38], [4.578, 8.65, 19.08]]}, "structure_after_r2SCAN": {"cell_angstrom": [10.5, 10.5, 29.0], "elements": "Si Si O O Si O Si O Si Si O O O O O O Si O O Si O O Si O O O O O Si O O O O Si O O Si Si O O Si O Si Si O O Si Si O O O O O O Si O O O O O O O Si O O Si O Si Si O O Si O O O O O O Hf O Hf O O O Hf O O O O O O O Hf O O Hf O O O Hf O Hf Hf Hf Hf O Hf O Hf Hf O Hf O O O O O Hf O O Hf Hf O O Hf Hf O O O O O O O O O Hf Hf O O O Hf O Hf Hf O Hg O O O Hg O Hg Al Al Al O O O O O Al Hg", "tags": "010100001110000111011110010011111110011000011100010101100011100111101110222111122111211111221222111121221221211221212112212121111211122211211112111111111111111111", "positions_angstrom": [[4.026, 0.804, 6.124], [8.812, 4.595, 10.088], [7.85, 9.579, 5.278], [8.158, 6.042, 9.878], [6.425, 9.243, 6.035], [7.815, 1.216, 8.491], [9.622, 6.257, 5.953], [5.628, 2.714, 8.771], [4.991, 7.966, 10.728], [2.877, 2.454, 10.701], [2.201, 5.448, 11.644], [0.784, 2.546, 5.433], [5.471, 4.987, 5.484], [0.204, 5.222, 5.252], [9.85, 6.064, 7.571], [6.212, 7.622, 9.734], [7.082, 2.373, 9.311], [1.848, 9.747, 9.293], [6.724, 6.075, 7.545], [6.71, 6.23, 9.148], [10.368, 4.553, 9.758], [3.539, 3.808, 10.129], [1.951, 2.146, 13.61], [9.876, 7.841, 5.606], [8.093, 5.905, 5.443], [4.799, 9.559, 10.465], [2.8, 4.302, 5.372], [1.184, 4.244, 7.445], [8.459, 3.761, 17.669], [9.054, 1.305, 11.766], [1.64, 6.206, 9.04], [2.059, 1.849, 9.436], [8.691, 4.048, 11.612], [4.715, 4.023, 9.055], [5.704, 5.103, 9.721], [3.598, 0.368, 7.657], [8.024, 10.09, 8.401], [2.237, 6.582, 10.498], [5.203, 7.659, 12.302], [4.524, 2.376, 5.968], [1.084, 0.961, 5.736], [5.212, 10.276, 5.651], [9.383, 9.387, 5.847], [8.97, 10.202, 11.388], [0.795, 3.126, 14.228], [4.128, 1.498, 11.042], [1.238, 4.073, 5.833], [2.177, 0.593, 8.446], [4.113, 4.438, 7.625], [4.78, 10.326, 13.008], [6.049, 7.687, 5.637], [3.714, 7.134, 10.19], [2.629, 0.649, 5.255], [8.255, 9.752, 9.989], [8.086, 2.573, 11.985], [6.734, 9.429, 7.637], [9.28, 9.691, 7.453], [1.032, 0.646, 7.324], [8.079, 3.615, 9.055], [1.943, 2.513, 12.011], [1.302, 7.787, 11.046], [10.432, 10.447, 5.154], [4.257, 4.004, 6.067], [7.715, 2.853, 13.538], [6.893, 2.249, 10.935], [1.438, 9.364, 10.805], [10.518, 9.895, 11.258], [0.467, 5.274, 8.465], [4.11, 10.492, 11.589], [9.413, 9.82, 18.454], [2.571, 9.963, 11.771], [6.55, 6.152, 5.95], [5.43, 10.18, 22.949], [7.895, 8.76, 21.606], [2.88, 10.303, 23.062], [8.169, 7.134, 15.285], [1.618, 5.145, 16.808], [0.204, 1.613, 21.089], [0.512, 3.549, 16.137], [10.403, 10.331, 23.105], [9.731, 1.756, 22.752], [1.41, 7.732, 16.391], [0.146, 8.588, 21.087], [8.637, 3.441, 15.998], [9.498, 5.094, 22.619], [9.558, 7.332, 17.44], [8.089, 0.579, 15.541], [6.831, 6.957, 19.394], [7.028, 9.072, 17.123], [0.255, 5.156, 20.896], [2.991, 6.961, 22.99], [7.919, 4.908, 21.435], [1.544, 1.43, 18.28], [0.495, 3.42, 22.898], [8.364, 6.786, 23.08], [6.651, 10.365, 21.379], [10.375, 1.971, 17.298], [6.776, 0.206, 19.393], [7.79, 2.398, 18.268], [3.262, 6.709, 16.417], [5.459, 1.704, 21.143], [5.358, 5.398, 18.745], [4.134, 8.643, 22.5], [1.824, 3.416, 21.373], [8.132, 9.205, 14.599], [2.647, 8.67, 21.086], [1.536, 10.366, 21.456], [7.428, 4.985, 17.827], [4.186, 1.456, 22.753], [0.571, 8.773, 18.258], [3.814, 0.032, 15.604], [9.556, 8.435, 22.657], [0.304, 6.846, 22.961], [5.313, 5.403, 20.874], [2.725, 5.208, 21.145], [4.059, 8.584, 17.117], [5.712, 2.147, 23.761], [5.368, 1.693, 18.953], [10.127, 8.818, 14.92], [8.582, 3.366, 23.461], [6.86, 6.735, 21.562], [1.237, 5.177, 18.754], [7.97, 1.276, 22.031], [9.931, 4.399, 17.993], [4.254, 5.344, 22.654], [4.071, 1.878, 16.071], [5.113, 3.505, 18.345], [1.45, 10.24, 19.425], [1.308, 7.121, 19.271], [3.41, 3.42, 22.823], [6.057, 8.968, 14.829], [2.245, 2.544, 16.614], [3.519, 5.594, 14.795], [5.483, 7.172, 22.936], [2.664, 1.552, 21.231], [1.618, 6.87, 21.392], [8.004, 0.36, 17.741], [5.311, 8.753, 20.842], [5.942, 4.699, 23.44], [1.741, 3.303, 19.297], [1.919, 9.59, 15.185], [3.629, 1.188, 18.308], [7.5, 7.123, 17.488], [6.772, 3.213, 22.521], [10.334, 5.632, 14.894], [5.176, 4.488, 14.652], [5.783, 0.794, 17.065], [1.533, 0.63, 14.019], [3.458, 5.887, 18.353], [8.05, 5.171, 14.339], [8.259, 9.505, 12.686], [1.082, 5.574, 13.258], [4.768, 8.696, 13.641], [7.572, 2.23, 15.178], [10.192, 7.22, 15.763], [5.568, 6.432, 16.938], [3.313, 8.216, 14.584], [3.425, 2.476, 14.249], [5.925, 2.781, 15.478], [1.375, 10.212, 16.987], [5.331, 9.642, 16.336], [4.466, 8.64, 19.048]]}, "run_times": ["melt and quench of 2 cells with the learned potential PET-MAD, 64 runs (162 atoms): 2,296 to 6,358 s each on 4 vCPUs (AMD EPYC, Intel Xeon).", "r²SCAN relaxation, 126 runs (162 atoms): 115 to 1,462 s each on 16 vCPUs (AMD EPYC, Intel Xeon).", "HSE06 single point, 4 runs (162 atoms): 617 to 666 s each on 16 vCPUs (AMD EPYC)."]}